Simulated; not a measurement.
{"formula": "Ce3OsI3", "space_group": "P2_1/m", "property": "orbital make-up of the electronic states", "method": {"name": "r²SCAN+rVV10, with Löwdin's projections of the states", "program": "our DFT code", "known_error": "In our tests on 61 crystals, our DFT code and VASP agreed within 0.05 eV on a centre and 1 point on a share nine times in ten, but another choice of orbitals often changes a share by 10 to 60% of itself, and typically moves a centre by 0.1 eV, or by 0.3 for an early metal's d and 0.7 for a metal's p."}, "notes": ["Our DFT code projects the states on free atoms' orbitals, made orthogonal by Löwdin's method, and our own script averages over energy, so counts and shares are approximate.", "A shell's centre is the mean energy of the middle 80% of its filled states, over all its element's atoms, and its marks are the means around their 10% and 90% points. Its count includes its share of the bonds, so a formally empty shell has one too.", "Energies are from the valence-band top, and states are counted down to −12 eV, or −17 for Ce 5d and I 5p. A shell may have gaps between its marks, so its centre is a mean and needn't be a level. Weight in a distant band can pull a mark far out, and the centre too.", "The shares of the highest filled and the lowest empty state are means over any states that are degenerate with them. Those within 0.3 eV can differ, since a flatter band nearby can outweigh that state.", "The rest of the states lies in shells that aren't named, such as most elements' outer s, or in no orbital, as between the atoms. Most metals' empty p shells aren't projected on, so their neighbours' counts and shares take in part of that weight.", "The d shell of Ce is wide enough to take in part of the neighbours' states, so its weight in the filled states can be too high.", "The remaining notes are on the crystal's structure and ground state.", "r²SCAN leaves the 4f electron of trivalent Ce at the Fermi level, which can make an insulator a metal. A partly filled 4f shell has several states in r²SCAN, and a calculation can end in one that is up to 0.1 eV per atom above the lowest.", "The ground state's band edges weren't searched for again with spin–orbit coupling, so its gap with that may be too wide. The ground state's two gaps alone don't show whether spin–orbit coupling has inverted the bands.", "Beside the open 4f shell of trivalent Ce, Eu or Yb, the gap in r²SCAN+rVV10 usually opens at the 4f levels, and was 4 to 8 times too narrow in our tests on five oxides.", "r²SCAN+rVV10 can choose the wrong magnetic order, or give one to a crystal that really has none."], "caution": "The crystal's structure or ground state is in some doubt; see the notes after the results.", "structure": {"cell": {"a": 9.199, "b": 4.311, "c": 12.33, "beta": 93.32}, "sites": [["Ce", "2e", 0.0959, 0.25, 0.394], ["Ce", "2e", 0.118, 0.25, 0.8355], ["Ce", "2e", 0.6845, 0.25, 0.3782], ["Os", "2e", 0.1128, 0.25, 0.6244], ["I", "2e", 0.1413, 0.25, 0.1189], ["I", "2e", 0.6081, 0.25, 0.6382], ["I", "2e", 0.6233, 0.25, 0.117]], "relaxed_in": "r²SCAN+rVV10", "starting_structure": "a guess, made by putting other elements into another crystal's structure, and relaxing or resizing it with learned potentials"}, "values": {"filled_shells": {"Ce 5d": {"electrons_per_atom": 2.1, "centre_eV": -2.68, "lower_mark_eV": -6.3, "upper_mark_eV": -0.3}, "Ce 4f": {"electrons_per_atom": 1.2, "centre_eV": -0.45, "lower_mark_eV": -2.3, "upper_mark_eV": -0.1}, "Os 5d": {"electrons_per_atom": 7.0, "centre_eV": -2.17, "lower_mark_eV": -3.0, "upper_mark_eV": -1.6}, "I 5p": {"electrons_per_atom": 5.2, "centre_eV": -4.36, "lower_mark_eV": -5.3, "upper_mark_eV": -3.5}}, "shares_within_0.3_eV_of_the_valence_band_top_percent": {"Ce 4f": 72, "Ce 5d": 19, "I 5p": 2, "Os 5d": 1, "the rest": 5}, "shares_within_0.3_eV_of_the_conduction_band_bottom_percent": {"Ce 5d": 48, "Ce 4f": 34, "I 5p": 3, "Os 5d": 2, "the rest": 12}, "shares_of_the_highest_filled_state_percent": {"Ce 4f": 45, "Ce 5d": 39, "I 5p": 3, "Os 5d": 2, "the rest": 11}, "shares_of_the_lowest_empty_state_percent": {"Ce 5d": 53, "Ce 4f": 29, "Os 5d": 3, "I 5p": 2, "the rest": 13}}, "ground_state": {"method": "r²SCAN+rVV10", "program": "our DFT code", "energy_above_hull_meV_per_atom": 0, "magnetic_order": "antiferromagnetic"}, "notes_on_the_results": {"notes": ["These states are calculated without spin–orbit coupling, which would split Ce 4f, I 5p and Os 5d, and could mix or swap the make-up of the band edges.", "The remaining notes are on the crystal's structure and ground state.", "Learned potentials relaxed some other structures of this formula and put them higher, and DFT didn't calculate them, so one may still be lower.", "In its magnetic order, a distortion strains the crystal by up to 0.5% and shifts atoms by up to 0.04 Å, which is averaged out in the structure that is given."]}, "run_times": {"this_property": ["Our DFT code, r²SCAN+rVV10 single point with density of states, with its SCF unconverged (28 atoms, 48 k-points, 210-point k-mesh for the density of states, spin-polarised): 18 min on 16 vCPUs (Intel Xeon).", "Our DFT code, r²SCAN+rVV10 single point with density of states (28 atoms, 48 k-points, 210-point k-mesh for the density of states, spin-polarised): 2.2 h on 32 vCPUs (Intel Xeon).", "Together these used 75 vCPU-hours."]}}